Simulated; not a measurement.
{"formula": "FePa(PO4)2", "space_group": "P-1", "property": "electric field gradients and quadrupole couplings", "method": {"name": "r²SCAN+U (U = 2.5 eV on Fe)", "program": "dft", "known_error": "In our tests on 74 crystals, none a known magnet or with a U, 83 quadrupole couplings lay typically 10% from the measured ones, but small ones can be far off, and in four salts with nearly degenerate d orbitals Fe's Mössbauer splittings were mostly 1.6 to 3 times too large."}, "notes": ["The gradients are for atoms at rest. Vzz is the tensor's principal value of largest size. A coupling is the size of eQVzz/h, for the isotope's tabulated quadrupole moment Q (Stone, IAEA, INDC(NDS)-0833, 2021). A site's number counts its element's sites in the structure's order.", "Spin–orbit coupling is left out, which can move the gradients at and beside Pa. In our tests it moved some heavy elements' by next to nothing, and Bi's in Bi₂Se₃ by over half.", "The gradients are those of the magnetic state, whose order, uneven filling of the orbitals or slight distortion can give a site a gradient or an asymmetry that the structure's symmetry forbids. Where it makes a site's atoms differ, the largest is given. An NQR line leaves out the hyperfine field of that order, which would split it.", "The remaining notes are on the crystal's structure and ground state.", "Few compounds of Pa have been made, so a missing competing phase is likelier than usual.", "A partly filled 5f shell has several states in r²SCAN, and a calculation can end in one that is up to 0.1 eV per atom above the lowest, with another gap and another ranking of the magnetic orders. An order of the 5f electrons can distort a crystal far more here than it really does: in our tests it strained a cubic one by 3.5%.", "r²SCAN puts the filled 5f levels of protactinium too high and the empty ones too low, so the real gap may be much wider than r²SCAN's, as it was by 1.5 to 2 eV in our tests of three dioxides.", "r²SCAN+U can choose the wrong magnetic order, or give one to a crystal that really has none."], "caution": "The crystal's structure or ground state is in some doubt; see the notes after the results.", "values": {"sites": {"Fe": {"Vzz_1e21_V_per_m2": 21.3, "asymmetry": 0.46}, "Pa": {"Vzz_1e21_V_per_m2": null}, "P": {"Vzz_1e21_V_per_m2": -0.88, "asymmetry": 0.19}, "O1": {"Vzz_1e21_V_per_m2": 8.21, "asymmetry": 0.59, "Vzz_axis": "towards a neighbouring P", "isotope": "17O", "quadrupole_coupling_size_MHz": 5.08, "highest_NQR_line_MHz": 1.44}, "O2": {"Vzz_1e21_V_per_m2": 8.33, "asymmetry": 0.64, "Vzz_axis": "towards a neighbouring P", "isotope": "17O", "quadrupole_coupling_size_MHz": 5.16, "highest_NQR_line_MHz": 1.45}, "O3": {"Vzz_1e21_V_per_m2": 5.59, "asymmetry": 0.04, "Vzz_axis": "along c (towards a neighbouring P)", "isotope": "17O", "quadrupole_coupling_size_MHz": 3.46, "highest_NQR_line_MHz": 1.04}, "O4": {"Vzz_1e21_V_per_m2": 8.38, "asymmetry": 0.65, "Vzz_axis": "towards a neighbouring P", "isotope": "17O", "quadrupole_coupling_size_MHz": 5.19, "highest_NQR_line_MHz": 1.45}}}, "structure": {"cell": {"a": 5.122, "b": 5.126, "c": 6.69, "alpha": 89.03, "beta": 89.16, "gamma": 60.39}, "sites": [["Fe", "1a", 0, 0, 0], ["Pa", "1b", 0, 0, 0.5], ["P", "2i", 0.3343, 0.3354, 0.2893], ["O", "2i", 0.1581, 0.1847, 0.2186], ["O", "2i", 0.1854, 0.6642, 0.2192], ["O", "2i", 0.3322, 0.3304, 0.518], ["O", "2i", 0.3378, 0.8366, 0.7818]], "relaxed_in": "r²SCAN+U (U = 2.5 eV on Fe)", "starting_structure": "a calculated one from the Alexandria database"}, "ground_state": {"method": "r²SCAN+U", "program": "dft", "energy_above_hull_meV_per_atom": 72, "magnetic_order": "antiferromagnetic", "kind_of_order_is_decided_in_this_method": false}, "notes_on_the_results": {"notes": ["In 10²¹ V/m², Vzz comes out as −68.9 (asymmetry 0.06) at Pa. That isn't given as a value, since the f shell may be partly filled, and this calculation can't be relied on for which of its orbitals are filled.", "By Löwdin's projections, O1's p orbital along the axis of Vzz holds 1.56 electrons, and the two across it 1.76 each on average; O2's p orbital along the axis of Vzz holds 1.57 electrons, and the two across it 1.76 each on average; O4's p orbital along the axis of Vzz holds 1.57 electrons, and the two across it 1.76 each on average. These counts move charge from anions to cations, so they compare only between sites with like neighbours, and to about 0.03 electron. In our tests an imbalance of under 0.2 electron followed the gradient poorly.", "The remaining notes are on the crystal's structure and ground state.", "The crystal's relaxation began in space group P-3m1 with 12 atoms in the primitive cell, and didn't keep that symmetry.", "The lowest calculated mixture of competing phases rests on the fitted energy of Fe, with which that metal's compounds are usually off by 0.1 eV for each of its atoms, and seldom by over 0.3. Alloys and other metal-rich compounds of Fe are left out in r²SCAN+U, and one of them might lower the mixture.", "The ground state's moments on protactinium are the spins alone, without the orbital moments that spin–orbit coupling brings. The real moments on protactinium, and their order, may be quite different, or they may vanish.", "The magnetic order is undecided, since the lowest states are too close to rank with confidence.", "The electrons with a U may settle in several states, and this is the lowest that a search found in this cell."]}, "run_times": {"this_property": ["r²SCAN+U single point with electric field gradients (24 atoms, 144 k-points, spin-polarised): 39 s on 16 vCPUs (AMD EPYC).", "r²SCAN+U single point (24 atoms, 144 k-points, spin-polarised): 59 s on 16 vCPUs (AMD EPYC).", "Together these used 26 vCPU-minutes."]}}